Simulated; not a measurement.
{"formula": "ScAl3C3", "space_group": "P6_3/mmc", "property": "point defect", "of": {"defect": "interstitial Al"}, "method": {"name": "r²SCAN supercell at one k-point, searched from several starting structures in PBEsol, corrected for its size, and set against HSE06's band edges", "program": "VASP 6.6.1, with our DFT code for the band edges and the permittivity, and pydefect 0.10.1 for the correction", "known_error": "This sort of defect wasn't checked systematically, but donors' levels deeper than 0.1 eV were 0.4 eV from measured ones on average, and anion vacancies' 0.6 eV; formation energies were 0.5 eV off for Schottky and Frenkel pairs, nearly all in halides, and a like calculation of neutral oxygen vacancies was 0.8 eV off."}, "notes": ["Only its likeliest places were calculated, so a lower one may have been missed. Only the nearest neighbours are listed, so longer bonds may be left out.", "The remaining notes are on the crystal's structure and ground state.", "In an intermetallic compound, boride, carbide or silicide of a transition metal, the gap in r²SCAN can be too wide as well as too narrow."], "caution": "Some of these results are doubtful; see the notes after them.", "values": {"host_band_gap_eV": 0.74, "stable_charges": [3, 2, 1, 0], "further_charges_may_be_stable": true, "transition_levels": [{"charges": "+3/+2", "above_valence_band_eV": 0.73, "below_conduction_band_eV": 0.02, "kind": "shallow donor"}, {"charges": "+2/+1", "above_valence_band_eV": 0.74, "below_conduction_band_eV": 0.01, "kind": "shallow donor"}, {"charges": "+1/0", "above_valence_band_eV": 0.74, "below_conduction_band_eV": 0.0, "kind": "shallow donor"}], "formation_energy_with_fermi_level_at_valence_band_top_eV": {"+3": 1.1, "+2": 1.83, "+1": 2.56, "0": 3.31}, "formation_energy_with_fermi_level_in_mid_gap_eV": 2.22, "growth_for_these_energies": {"favours_the_defect": "most", "chemical_potentials_from_elements_at_0_K_eV": {"Al": -0.01}, "in_equilibrium_with": ["solid Al₄C₃ from the Materials Project", "solid ScAl₃ from the Materials Project"]}, "opposite_growth": {"chemical_potentials_from_elements_at_0_K_eV": {"Al": -0.68}, "in_equilibrium_with": ["elemental C", "solid Sc₂Al₂C₃ from our own calculations"], "adds_to_formation_energy_eV": 0.67}}, "structure": {"cell": {"a": 3.346, "c": 16.722}, "sites": [["Sc", "2a", 0, 0, 0], ["Al", "2c", "1/3", "2/3", 0.25], ["Al", "4f", "1/3", "2/3", 0.6295], ["C", "2d", "1/3", "2/3", 0.75], ["C", "4f", "1/3", "2/3", 0.0869]], "relaxed_in": "r²SCAN", "starting_structure": "a measured one from the Crystallography Open Database"}, "ground_state": {"method": "r²SCAN", "program": "our DFT code", "energy_above_hull_meV_per_atom": 0, "magnetic_order": "none"}, "notes_on_the_results": {"notes": ["Charges from +3 to +1 were calculated, in a supercell of 126 atoms whose images lie 10.0 Å apart. There, at one mean-value k-point, away from Γ, VASP relaxed six defect structures with PBEsol, and then, with r²SCAN, the best at each charge that the defect held. A relaxation stops, often at its first step in the second functional, once it is predicted to gain under 4 meV more in the first or 8 meV in the second, and that gain is counted. One that runs out of steps may have up to 50 meV left. The size correction (after Kumagai and Oba) uses a static permittivity of 22 to over 200 by axis.", "Aligned by the mean electrostatic potential, HSE06's valence-band top lies 0.35 eV below r²SCAN's, and its conduction-band bottom 0.10 eV above r²SCAN's, whose gap is 0.29 eV with the supercell's settings. Unless it is said below, a deep level stays put while those edges move, so its depth changes by that edge's shift.", "The level (+3/+2) is shallow: no deeper state of its electron was found by a search that began in PBEsol, and a hydrogen-like model with a calculated band mass of 0.39 free-electron masses binds it by roughly 0.017 eV. The level (+2/+1) is shallow: no deeper state of its electron was found by a search that began in PBEsol, and a hydrogen-like model with a calculated band mass of 0.39 free-electron masses binds it by under 0.01 eV. The level (+1/0) is shallow: no supercell had that charge, and a hydrogen-like model with a calculated band mass of 0.39 free-electron masses binds it by under 0.01 eV.", "At a charge of +3, it has 6 C at 2.09 to 2.50 Å and 6 Al at 2.38 to 2.52 Å.", "From its element at 0 K, whatever else that would form, it costs 0.01 eV less.", "No run was made at a charge of 0, so a deeper state there isn't ruled out. No run was made at a negative charge, since the search stops where PBEsol shows no level of the defect's own for more electrons, so such a state isn't ruled out."]}, "run_times": {"this_property": ["Our DFT code, r²SCAN single point (14 atoms, 98 k-points): 6 s on 4 vCPUs (AMD EPYC).", "Our DFT code, HSE06 single point (14 atoms, 128 k-points): 22 s on 16 vCPUs (AMD EPYC).", "Our DFT code, r²SCAN single point with band energies (14 atoms, 162 k-points, bands at 4 k-points): 6 s on 4 vCPUs (AMD EPYC).", "Our DFT code, r²SCAN DFPT Γ-point phonons, permittivity and Born charges with their ground state (14 atoms, 128 k-points, 363-point k-mesh for the density and further k-points of its own for the field's response): 25 s on 16 vCPUs (AMD EPYC).", "Our DFT code, r²SCAN DFPT Γ-point phonons with their ground state (14 atoms, 507 k-points): 32 s on 16 vCPUs (AMD EPYC).", "pydefect, finite-size charge corrections, 7 runs: 3 to 6 s each on 4 vCPUs (AMD EPYC), summing to 29 s.", "Its runs, timed or not, include those on the perfect crystal, and any on an element, but not those behind its hull of competing phases."]}}